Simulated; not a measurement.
{"formula": "C9H15NO7", "space_group": "P2_1", "property": "band gap", "method": {"name": "HSE06, without phonons or spin–orbit coupling, but for the values that name the coupling", "program": "dft", "known_error": "In our tests on crystals of molecules or rare-gas atoms, HSE06's gap was 2 to 4.6 eV narrower than our G₀W₀'s and 3.8 narrower than one measured band gap, though 0.3 above one edge of absorption."}, "notes": ["Coordinates of k are in the reciprocal axes of the conventional cell."], "structure": {"cell": {"a": 8.514, "b": 5.897, "c": 10.701, "beta": 94.97}, "sites": [["C", "2a", 0.0604, 0, 0.2885], ["C", "2a", 0.1419, 0.0541, 0.169], ["C", "2a", 0.1666, 0.2361, 0.4722], ["C", "2a", 0.1661, 0.0304, 0.4073], ["C", "2a", 0.2206, 0.287, 0.1782], ["C", "2a", 0.266, 0.2705, 0.5801], ["C", "2a", 0.2687, 0.8596, 0.454], ["C", "2a", 0.3666, 0.0977, 0.6258], ["C", "2a", 0.369, 0.8915, 0.5622], ["H", "2a", 0.0411, 0.6129, 0.71], ["H", "2a", 0.0144, 0.8271, 0.2799], ["H", "2a", 0.0532, 0.9232, 0.8336], ["H", "2a", 0.0554, 0.0495, 0.0875], ["H", "2a", 0.0866, 0.3703, 0.4381], ["H", "2a", 0.2185, 0.7168, 0.1562], ["H", "2a", 0.2668, 0.4297, 0.6307], ["H", "2a", 0.2694, 0.6429, 0.8753], ["H", "2a", 0.2694, 0.6968, 0.4064], ["H", "2a", 0.3074, 0.1555, 0.8557], ["H", "2a", 0.3055, 0.8975, 0.0621], ["H", "2a", 0.3598, 0.8967, 0.2126], ["H", "2a", 0.4478, 0.7572, 0.5979], ["H", "2a", 0.4768, 0.2251, 0.0674], ["H", "2a", 0.4754, 0.5049, 0.2399], ["O", "2a", 0.1319, 0.4582, 0.1765], ["O", "2a", 0.1703, 0.9006, 0.8441], ["O", "2a", 0.219, 0.1134, 0.904], ["O", "2a", 0.3479, 0.5272, 0.9028], ["O", "2a", 0.3683, 0.2916, 0.1922], ["O", "2a", 0.4492, 0.6621, 0.9891], ["O", "2a", 0.4573, 0.1385, 0.7343], ["N", "2a", 0.2633, 0.8812, 0.1488]], "relaxed_in": "r²SCAN+rVV10", "starting_structure": "a measured one from the Crystallography Open Database"}, "values": {"band_gap_eV": 4.73, "gap_type": "indirect, but nearly direct", "valence_top_at": "Γ", "conduction_bottom_at": "zone-boundary point k = (0, 0, 0.5)", "least_direct_gap_eV": 4.74, "least_direct_gap_at": "Γ", "band_gap_with_spin_orbit_eV": 4.73}, "ground_state": {"method": "r²SCAN+rVV10", "program": "dft", "energy_above_hull_meV_per_atom": 324, "band_gap_eV": 3.89, "magnetic_order": "none"}, "notes_on_the_results": {"notes": ["At their nearest, the two edges' k-points lie 0.29 Å⁻¹ apart.", "Spin–orbit coupling doesn't change the gap in r²SCAN on this structure, and so is taken not to change HSE06's."]}, "run_times": {"this_property": ["HSE06 single point with band energies (64 atoms, 12 k-points, bands at 6 k-points): 61 s on 16 vCPUs (Intel Xeon).", "r²SCAN single point, 2 runs (64 atoms): 7 s (18 k-points) and 21 s (80 k-points) on 16 vCPUs (AMD EPYC).", "r²SCAN single point with band energies, 2 runs (64 atoms, 18 k-points): 12 s (bands at 21 k-points) and 24 s (bands at 55 k-points) on 16 vCPUs (AMD EPYC).", "r²SCAN+SOC single point with band energies (64 atoms, 18 k-points, with a search for the band edges over many further k-points): 1.7 min on 16 vCPUs (AMD EPYC).", "Together these used 61 vCPU-minutes.", "Of these, the runs added for a study of the band edges with spin–orbit coupling (methods run: r²SCAN, r²SCAN+SOC) used 45 vCPU-minutes.", "A calculation may also rest on runs that weren't added for it."]}}